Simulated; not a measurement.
{"formula": "RbInTe", "space_group": "Cmcm", "property": "plasma frequency and Fermi velocity", "method": {"name": "r²SCAN+rVV10", "program": "The DFT code and BoltzTraP2 26.3.1", "known_error": "In our tests on 28 metals, its plasma frequencies missed the measured ones by 13% in the median and were mostly too high, most of all in the magnets Fe and FeSn, at 1.7 and 2.6 times the measured."}, "caution": "Some of these results are doubtful; see the notes after them.", "structure": {"cell": {"a": 4.456, "b": 19.05, "c": 5.453}, "sites": [["Rb", "4c", 0, 0.1737, 0.25], ["In", "4c", 0, 0.9717, 0.25], ["Te", "4c", 0, 0.3692, 0.25]], "relaxed_in": "r²SCAN+rVV10", "starting_structure": "a calculated one from the Open Quantum Materials Database"}, "values": {"plasma_frequency_eV": null, "rms_fermi_velocity_1e5_m_per_s": null, "resistivity_times_mean_free_path_1e-16_ohm_m2": null}, "ground_state": {"method": "r²SCAN+rVV10", "program": "dft", "energy_above_hull_meV_per_atom": 9, "magnetic_order": "none"}, "notes_on_the_results": {"notes": ["The sums over the Fermi surface are at 300 K, without spin–orbit coupling. The plasma frequency is Drude's, unscreened. All electrons are taken to have one mean free path λ, which isn't calculated. Correlations that make electrons heavier are left out. The figures below failed a check, so they are only a guide, and aren't given as values.", "The plasma frequency is 0.97 eV along c, 0.16 along a and 0.12 along b, with a root mean square of 0.57. The root-mean-square velocity is 5.45 × 10⁵ m/s. On their own k-mesh, these sums have 0.016 states per eV and atom at the Fermi level.", "The resistivity times λ is 342 × 10⁻¹⁶ Ω m² along c, 5000 along a and 9100 along b, with a harmonic mean of 927. A product of over 999 isn't given as a value, since it is only rough, and the k-mesh's noise can make it far too low.", "A plasma frequency under 0.2 eV may be mostly the k-mesh's noise.", "These figures fail our check of the slopes at some points, where the interpolated ones are about 9% too shallow.", "The remaining notes are on the crystal's structure and ground state.", "The ground state's bands, in r²SCAN+rVV10, touch or overlap only slightly, and that functional can close a real gap."]}, "run_times": {"this_property": ["r²SCAN+rVV10 single point with band energies, 13 runs (6 atoms, 216 k-points): from 6 s (bands at 68 k-points) to 35 s (bands at 2,742 k-points) on 16 vCPUs (AMD EPYC), summing to 3.8 min.", "BoltzTraP2, band interpolation and Boltzmann transport, 5 runs (6 atoms, 2 bands): from 2 s (68 irreducible k-points) to 56 s (2,907 irreducible k-points) on 4 vCPUs (AMD EPYC), summing to 70 s.", "BoltzTraP2, band interpolation and Boltzmann transport (6 atoms, 2 bands, 8,227 irreducible k-points): 3.6 min on 32 vCPUs (AMD EPYC).", "Together these used 3.0 vCPU-hours."]}}